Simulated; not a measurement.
{"formula": "Zr6PtP2", "space_group": "P-62m", "property": "relaxed structure and formation energy", "method": {"name": "r²SCAN", "program": "dft", "known_error": "On compounds other than oxides and halides in our tests, it missed measured formation enthalpies by 0.06 eV per atom and volumes by 1.6% on average. Its competing phases and elements may have used any of our builds. Put on one zero, their energies agreed within 0.13 meV per atom in nine of ten, but about one magnetic run in fifty ended in another state."}, "notes": ["A learned potential took the relaxation's first steps, and DFT finished it. No distortion of lower symmetry was looked for, except any that an order of spins or orbitals brings, so the crystal may be unstable against one.", "The values with spin–orbit coupling rest on a further run, with no atom moved. All the others leave it out.", "The hull is built from a list of measured and predicted phases of these elements, in the same method. Most of those were relaxed by a learned potential and then loosely by DFT, which in a few left the potential's cell as it was.", "In our tests the cohesive energies of 22 transition metals missed by 0.4 eV per atom on average, and a compound carries its elements' errors in proportion.", "The states at the Fermi level are averaged over about 0.1 eV.", "A label such as Zr1 counts that element's sites, in the structure's order.", "The formation energy is relative to ω-Zr (lower in r²SCAN than its usual form), fcc Pt and black P (measured enthalpies usually start from red P or else from white P, which lies higher).", "Our list of phases has no other structure of this formula, so none was compared."], "structure": {"cell": {"a": 7.42, "c": 3.665}, "sites": [["Zr", "3f", 0.4168, 0, 0], ["Zr", "3g", 0.7375, 0, 0.5], ["Pt", "1a", 0, 0, 0], ["P", "2d", "1/3", "2/3", 0.5]], "relaxed_in": "r²SCAN", "before_relaxation": {"source": "a calculated one from the Alexandria database", "space_group": "P-62m", "cell": {"a": 7.433, "c": 3.675}, "sites": [["Zr", "3f", 0.4166, 0, 0], ["Zr", "3g", 0.7354, 0, 0.5], ["Pt", "1a", 0, 0, 0], ["P", "2d", "1/3", "2/3", 0.5]]}}, "values": {"formation_energy_eV_per_atom": -1.014, "energy_above_hull_meV_per_atom": 72, "cohesive_energy_eV_per_atom": 6.19, "band_gap_eV": 0.0, "states_at_fermi_level_per_eV_per_atom": 0.64, "unenhanced_sommerfeld_coefficient_mJ_per_K2_per_mol_of_atoms": 1.51, "density_g_per_cm3": 7.64, "volume_Å3_per_atom": 19.42, "magnetic_order": "none", "formation_energy_with_spin_orbit_eV_per_atom": -1.018, "band_gap_with_spin_orbit_eV": 0.0, "states_at_fermi_level_with_spin_orbit_per_eV_per_atom": 0.64, "dimensions_of_bonding": 3, "is_polar": false, "nearest_neighbours_Å": {"Zr–Pt": 2.67, "Zr–P": 2.77}, "neighbours": {"Zr1": "4 P at 2.89 Å, 8 Zr (2 at 3.00, 4 at 3.27 and 2 at 3.66 Å) and 1 Pt at 3.09 Å", "Zr2": "2 Pt at 2.67 Å, 2 P at 2.77 Å and 10 Zr at 3.00 to 3.66 Å", "Pt": "9 Zr (6 at 2.67 and 3 at 3.09 Å)", "P": "9 Zr (3 at 2.77 and 6 at 2.89 Å)"}, "shortest_distances_of_other_pairs_Å": {"Pt–Pt": 3.66}, "lowest_mixture_of_other_formulas": [{"formula": "Zr3P", "space_group": "P4_2/n", "share_of_atoms": 0.533, "formation_energy_eV_per_atom": -0.944, "structure_is_from": "the Materials Project"}, {"formula": "Zr7P4", "space_group": "C2/m", "share_of_atoms": 0.244, "formation_energy_eV_per_atom": -1.286, "structure_is_from": "the Materials Project"}, {"formula": "ZrPt", "space_group": "Cmcm", "share_of_atoms": 0.222, "formation_energy_eV_per_atom": -1.207, "structure_is_from": "the Materials Project"}], "energy_above_that_mixture_meV_per_atom": 72}, "notes_on_the_results": {"notes": ["Through its 4 P, Zr1 shares edges with 8 Zr, and corners with 16 Zr (Zr–P–Zr 71 to 140°). Through its 2 P, Zr2 shares edges with 2 Zr, and corners with 12 Zr (Zr–P–Zr 71 to 140°). That count leaves out Pt.", "The relaxed crystal is itself among the listed phases, one built by analogy with a form of Zr₆PtSb₂.", "No lower state came from starting with parallel or opposed spins."]}, "run_times": {"relaxation_and_ground_state": ["The learned potential PET-MAD, first guess at the structure, which DFT may not use (9 atoms): 9 s on 4 vCPUs (Intel Xeon).", "r²SCAN single point, 10 runs (9 atoms): from 9 s (250 k-points, light settings) to 38 s (250 k-points, spin-polarised, light settings) on 4 vCPUs (Intel Xeon), summing to 3.6 min.", "r²SCAN single point, 2 runs (18 atoms, spin-polarised, light settings): 8 s (5×5×5 k-mesh) and 54 s (180 k-points) on 16 vCPUs.", "r²SCAN relaxation (9 atoms, 250 k-points, 6 steps): 29 s on 4 vCPUs (Intel Xeon).", "r²SCAN single point with band energies (9 atoms, 297 k-points, bands at 132 k-points): 14 s on 16 vCPUs (Intel Xeon).", "r²SCAN single point with density of states (9 atoms, 128 k-points, 1,024-point k-mesh for the density of states): 17 s on 4 vCPUs (Intel Xeon).", "r²SCAN+SOC single point with density of states (9 atoms, 128 k-points, 1,024-point k-mesh for the density of states): 31 s on 16 vCPUs (Intel Xeon).", "Together these used 47 vCPU-minutes."]}}